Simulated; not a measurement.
{"material": "Immm Ti₃B₄(001) on C2/m Sr₂Ru₃O₁₀(110)", "family": "joints between two conductors", "design": {"substrate": "Sr2Ru3O10", "film": "Ti3B4", "fit": 1}, "method": "One abrupt interface between two stoichiometric slabs in vacuum, at 0 K, with the film strained to the substrate. Indices are on the axes of each space group's standard setting. Each crystal was relaxed beforehand in r²SCAN+rVV10 in VASP. The learned potential PET-MAD ranked its faces and endings, and with D3 chose the arrangement, and but for magnetic metals and some other magnets set the film's thinning and inner displacements and each slab's far face, which DFT holds as they are. r²SCAN+rVV10 in our DFT code (PAW, 480 eV, dipole correction) relaxed up to 6 Å on each side of the interface, and the same atoms of each slab alone, for up to three pairs of endings. The values are those of the pair with the highest work of separation less the cost of its two cuts, which is the potential's less what the bare slabs gain in DFT.", "check_against_measurements": {"summary": "The works were compared with published values for 30 pairs. The 6 pairs of solid elements, whose values rest on estimated surface energies, were 0.27 J/m² off (root mean square), but the 24 of a metal on a carbide, nitride or boride, mostly measured as liquid drops and then raised by 28% (the median by which the solid metals' calculated surface energies exceed their liquids' measured surface tensions), were 1.3 J/m² too high on average, and their differences hardly beat predicting none (1.15 against 1.26 J/m²). The work functions of 41 faces, nearly all of elements, were 0.31 eV off, and 0.11 eV too low on average. Works between other compounds, and the distance, are unchecked. About a fifth of the library was added after this comparison: most of its magnets, ordered alloys and semimetals, every crystal of over 24 atoms, and those with Pr, Nd or a noble gas.", "properties": {"work of separation": {"bar": "missed, with an error in a change of 1.18 J/m², against a bar of 0.45 and 1.44 for predicting no change", "least_change_taken_as_resolved": "1.45 J/m²"}, "contact potential": {"bar": "missed, with an error in a change of 0.41 eV, against a bar of 0.30 and 0.82 for predicting no change", "least_change_taken_as_resolved": "0.45 eV"}}}, "warnings": ["Nothing tests how far the two crystals would react in time, or whether this interface could be grown. Other faces, endings or oxygen contents can give very different values."], "caution": "Some of these results are doubtful; see the notes after them.", "substrate": {"formula": "Sr2Ru3O10", "space_group": "C2/m", "lattice_lengths_A": [11.014, 5.528, 6.541], "face": "(110)", "cells_in_the_ending": 1, "outer_planes_before_relaxing": "O, Sr at 0.3 Å, RuO₂ at 0.7 Å, O₂ at 1.1 Å", "on_the_relaxed_bare_face": "each element's outermost atom lies at a depth of 0.0 Å for O, 1.3 Å for Ru and 1.4 Å for Sr", "bare_work_function_eV": 5.37}, "film": {"formula": "Ti3B4", "space_group": "Immm", "lattice_lengths_A": [3.033, 3.254, 13.715], "face": "(001)", "cells_in_the_ending": 1, "outer_planes_before_relaxing": "Ti, B at 0.7 Å, B at 1.7 Å, Ti at 2.5 Å", "on_the_relaxed_bare_face": "each element's outermost atom lies at a depth of 0.0 Å for Ti and 0.7 Å for B", "note": "The lattice lengths are the unstrained crystal's, and the bare levels the strained film's.", "bare_work_function_eV": 3.88}, "fit": "8 cells of Ti₃B₄(001) on 2 of Sr₂Ru₃O₁₀(110), with [100] along [1-10], in 78.7 Å² and 202 atoms; the film is strained by +1.8% and −2.1% in the plane and +0.6% along its normal", "values": {"work_of_separation_J_per_m2": 5.43, "shortest_distance_across_A": 1.49, "contact_potential_eV": -1.49}, "standard_errors": {}, "definitions": {"work_of_separation_J_per_m2": "The energy to part the interface into two relaxed slabs, with the film still strained.", "shortest_distance_across_A": "The shortest distance between an atom of the substrate and one of the film.", "contact_potential_eV": "The film's work function less the substrate's, on the bare faces that join."}, "search": ["the learned potential PET-MAD, with D3's dispersion, relaxed 32 placings, and has a work of separation of 6.13 J/m² for this one", "Sr₂Ru₃O₁₀ ends, before relaxing and in one cell of its face, in O, Sr at 0.3 Å, RuO₂ at 0.7 Å, O₂ at 1.1 Å", "Ti₃B₄ ends, before relaxing and in one cell of its face, in Ti, B at 0.7 Å, B at 1.7 Å, Ti at 2.5 Å"], "other_endings": [], "bonding": "shortest distance across 1.49 Å (B–O, the film's atom first); contacts within 1.17 times their covalent radii and 0.7 Å of both atoms' shortest: B–O 1.3 per nm² at 1.49 Å, Ti–O 21.6 per nm² at 1.83–2.24 Å, B–Ru 2.5 per nm² at 2.36–2.43 Å, Ti–Ru 5.1 per nm² at 2.46–2.68 Å", "structure": {"cell_A": [[6.162, 0.0, 0.0], [2.816, 12.776, 0.0], [0.0, 0.0, 40.96]], "symbols": "O Sr O O Ru O O Ru O O Ru O O Sr O O Sr O O Ru O O Ru O O Ru O O Sr O O Sr O O Ru O O Ru O O Ru O O Sr O O Sr O O Ru O O Ru O O Ru O O Sr O O Sr O O Ru O O Ru O O Ru O O Sr O O Sr O O Ru O O Ru O O Ru O O Sr O Ti B B Ti B B Ti Ti B B Ti B B Ti Ti B B Ti B B Ti Ti B B Ti B B Ti Ti B B Ti B B Ti Ti B B Ti B B Ti Ti B B Ti B B Ti Ti B B Ti B B Ti Ti B B Ti B B Ti Ti B B Ti B B Ti Ti B B Ti B B Ti Ti B B Ti B B Ti Ti B B Ti B B Ti Ti B B Ti B B Ti Ti B B Ti B B Ti Ti B B Ti B B Ti", "substrate_atoms": 90, "positions_from_the_learned_potential_A": [[1.06, 1.8, 6.68], [2.87, 3.91, 8.65], [6.64, 3.88, 8.03], [8.76, 12.76, 8.1], [6.31, 1.87, 8.1], [4.57, 5.79, 8.67], [4.51, 2.21, 8.45], [6.22, 5.32, 9.17], [0.85, 1.89, 9.84], [1.52, 4.96, 10.34], [5.08, 2.21, 10.48], [5.22, 4.07, 10.35], [4.64, 0.41, 10.46], [2.09, 0.18, 11.07], [3.31, 2.52, 11.2], [5.51, 2.25, 12.31], [6.63, 4.7, 12.64], [4.14, 4.43, 12.98], [3.46, 0.59, 13.06], [3.75, 2.52, 13.11], [2.3, 6.26, 13.39], [1.9, 2.88, 13.56], [3.89, 5.84, 14.24], [4.47, 2.42, 14.91], [5.48, 5.42, 15.09], [2.62, 2.77, 15.36], [2.91, 4.7, 15.41], [2.23, 0.87, 15.5], [5.9, 0.6, 15.84], [0.88, 3.1, 16.32], [3.12, 2.62, 17.22], [4.7, 4.6, 17.19], [2.29, 4.53, 18.54], [1.09, 1.03, 18.24], [1.33, 2.94, 18.14], [7.62, 12.6, 18.13], [5.67, 3.18, 18.84], [2.93, 12.59, 19.37], [1.53, 2.5, 20.43], [3.72, 6.32, 20.89], [5.85, 3.24, 20.79], [6.74, 5.07, 20.6], [5.39, 1.27, 20.76], [3.48, 1.41, 19.2], [3.88, 3.37, 20.95], [2.47, 8.18, 6.68], [4.27, 10.3, 8.65], [8.05, 10.27, 8.03], [7.35, 6.37, 8.1], [7.72, 8.26, 8.1], [5.98, 12.17, 8.67], [5.92, 8.6, 8.45], [7.63, 11.7, 9.17], [2.26, 8.28, 9.84], [2.93, 11.34, 10.34], [6.49, 8.6, 10.48], [6.63, 10.46, 10.35], [6.04, 6.8, 10.46], [3.5, 6.56, 11.07], [4.71, 8.91, 11.2], [6.92, 8.64, 12.31], [8.04, 11.09, 12.64], [5.55, 10.82, 12.98], [4.87, 6.98, 13.06], [5.16, 8.91, 13.11], [3.71, 12.65, 13.39], [3.31, 9.26, 13.56], [5.3, 12.23, 14.24], [5.88, 8.81, 14.91], [6.89, 11.81, 15.09], [4.02, 9.16, 15.36], [4.31, 11.09, 15.41], [3.64, 7.25, 15.5], [7.31, 6.98, 15.84], [2.31, 9.44, 16.39], [4.65, 9.01, 17.23], [6.22, 10.88, 17.15], [3.6, 11.04, 18.5], [2.76, 7.44, 18.37], [2.92, 9.33, 18.17], [6.5, 6.2, 18.08], [7.27, 9.58, 18.99], [1.78, 6.12, 19.36], [3.65, 9.09, 20.54], [4.35, 12.64, 20.87], [7.91, 9.47, 20.88], [8.23, 11.45, 20.85], [7.3, 7.55, 20.67], [5.32, 7.84, 19.21], [5.84, 9.81, 21.68], [2.45, 6.46, 34.28], [7.11, 4.86, 33.59], [5.5, 8.05, 32.67], [7.07, 6.45, 31.79], [5.5, 8.05, 30.9], [7.04, 8.05, 29.98], [5.54, 6.45, 29.24], [7.11, 4.86, 27.48], [2.45, 6.45, 26.75], [7.05, 6.45, 25.86], [2.41, 8.05, 24.94], [7.03, 6.42, 24.12], [5.49, 6.42, 23.24], [6.97, 7.93, 22.48], [2.52, 3.26, 34.28], [1.01, 1.66, 33.59], [5.57, 4.86, 32.67], [0.98, 3.26, 31.79], [5.57, 4.86, 30.9], [7.11, 4.86, 29.98], [5.6, 3.26, 29.24], [1.01, 1.66, 27.48], [2.52, 3.26, 26.73], [0.98, 3.25, 25.82], [2.48, 4.85, 24.96], [0.99, 3.24, 24.05], [5.66, 3.27, 23.14], [7.08, 4.9, 22.38], [2.58, 0.07, 34.28], [3.89, 11.25, 33.59], [5.63, 1.66, 32.67], [1.04, 0.07, 31.79], [5.63, 1.66, 30.9], [1.01, 1.66, 29.98], [5.67, 0.07, 29.24], [3.9, 11.24, 27.48], [2.59, 0.07, 26.73], [1.06, 0.07, 25.81], [2.57, 1.67, 24.92], [1.09, 0.08, 24.01], [5.71, 0.08, 23.27], [1.1, 1.53, 22.0], [5.53, 6.46, 34.28], [4.03, 4.86, 33.59], [2.42, 8.05, 32.67], [3.99, 6.45, 31.79], [2.42, 8.05, 30.9], [3.96, 8.05, 29.98], [2.45, 6.45, 29.24], [4.03, 4.86, 27.48], [5.52, 6.45, 26.75], [3.98, 6.45, 25.82], [5.46, 8.05, 24.92], [3.95, 6.43, 24.05], [2.39, 6.44, 23.29], [3.75, 7.89, 22.11], [5.6, 3.26, 34.28], [4.09, 1.66, 33.59], [2.48, 4.86, 32.67], [4.06, 3.26, 31.79], [2.49, 4.86, 30.9], [4.03, 4.86, 29.98], [2.52, 3.26, 29.24], [4.09, 1.66, 27.48], [5.6, 3.26, 26.73], [4.07, 3.26, 25.81], [5.55, 4.85, 24.95], [4.07, 3.28, 24.02], [2.51, 3.28, 23.25], [3.96, 4.87, 22.13], [5.66, 0.07, 34.28], [6.97, 11.25, 33.59], [2.55, 1.66, 32.67], [4.13, 0.07, 31.79], [2.55, 1.66, 30.9], [4.09, 1.66, 29.98], [2.59, 0.07, 29.24], [6.98, 11.24, 27.48], [5.68, 0.07, 26.73], [4.14, 0.07, 25.83], [5.66, 1.67, 24.92], [4.16, 0.1, 24.06], [2.66, 0.1, 23.21], [4.19, 1.78, 22.3], [2.39, 9.65, 34.28], [7.04, 8.05, 33.59], [5.43, 11.24, 32.67], [7.01, 9.65, 31.79], [5.43, 11.25, 30.9], [6.98, 11.25, 29.98], [5.47, 9.65, 29.24], [7.04, 8.05, 27.48], [2.39, 9.65, 26.71], [6.99, 9.65, 25.81], [8.53, 11.25, 24.92], [6.99, 9.66, 24.07], [5.5, 9.66, 23.14], [7.03, 11.34, 22.37], [5.47, 9.65, 34.28], [3.96, 8.05, 33.59], [8.51, 11.24, 32.67], [3.93, 9.65, 31.79], [8.52, 11.25, 30.9], [3.89, 11.25, 29.98], [2.39, 9.65, 29.24], [3.96, 8.05, 27.48], [5.46, 9.65, 26.71], [3.93, 9.65, 25.76], [5.43, 11.26, 24.91], [3.91, 9.64, 23.92], [2.31, 9.61, 23.13], [3.77, 11.33, 22.15]], "relaxed_positions_A": [[1.06, 1.8, 6.68], [2.87, 3.91, 8.65], [6.64, 3.88, 8.03], [8.76, 12.76, 8.1], [6.31, 1.87, 8.1], [4.57, 5.79, 8.67], [4.51, 2.21, 8.45], [6.22, 5.32, 9.17], [0.85, 1.89, 9.84], [1.52, 4.96, 10.34], [5.08, 2.21, 10.48], [5.22, 4.07, 10.35], [4.64, 0.41, 10.46], [2.09, 0.18, 11.07], [3.31, 2.52, 11.2], [5.51, 2.25, 12.31], [6.63, 4.7, 12.64], [4.14, 4.43, 12.98], [3.46, 0.59, 13.06], [3.75, 2.52, 13.11], [2.3, 6.26, 13.39], [1.9, 2.88, 13.56], [3.89, 5.84, 14.24], [4.47, 2.42, 14.91], [5.48, 5.42, 15.09], [2.62, 2.77, 15.36], [2.91, 4.7, 15.41], [2.23, 0.87, 15.5], [5.9, 0.6, 15.84], [0.89, 3.1, 16.32], [3.12, 2.65, 17.24], [4.62, 4.7, 17.26], [2.12, 4.64, 18.46], [1.01, 1.09, 18.23], [1.34, 2.97, 18.15], [7.59, 12.64, 18.14], [5.71, 3.27, 18.87], [2.93, 12.67, 19.38], [1.58, 2.52, 20.41], [3.82, 6.45, 20.95], [5.93, 3.29, 20.86], [6.82, 5.1, 20.66], [5.41, 1.33, 20.8], [3.54, 1.49, 19.25], [3.96, 3.46, 21.01], [2.47, 8.18, 6.68], [4.27, 10.3, 8.65], [8.05, 10.27, 8.03], [7.35, 6.37, 8.1], [7.72, 8.26, 8.1], [5.98, 12.17, 8.67], [5.92, 8.6, 8.45], [7.63, 11.7, 9.17], [2.26, 8.28, 9.84], [2.93, 11.34, 10.34], [6.49, 8.6, 10.48], [6.63, 10.46, 10.35], [6.04, 6.8, 10.46], [3.5, 6.56, 11.07], [4.71, 8.91, 11.2], [6.92, 8.64, 12.31], [8.04, 11.09, 12.64], [5.55, 10.82, 12.98], [4.87, 6.98, 13.06], [5.16, 8.91, 13.11], [3.71, 12.65, 13.39], [3.31, 9.26, 13.56], [5.3, 12.23, 14.24], [5.88, 8.81, 14.91], [6.89, 11.81, 15.09], [4.02, 9.16, 15.36], [4.31, 11.09, 15.41], [3.64, 7.25, 15.5], [7.31, 6.98, 15.84], [2.28, 9.47, 16.35], [4.58, 9.05, 17.24], [6.14, 10.96, 17.18], [3.52, 11.11, 18.49], [2.64, 7.55, 18.43], [2.83, 9.41, 18.15], [6.38, 6.33, 18.09], [7.21, 9.7, 19.04], [1.69, 6.22, 19.38], [3.75, 9.35, 20.85], [4.36, 12.64, 20.87], [7.96, 9.55, 20.86], [8.27, 11.53, 20.87], [7.24, 7.65, 20.7], [5.24, 7.96, 19.27], [5.74, 10.17, 21.8], [2.52, 6.52, 34.36], [7.17, 4.92, 33.68], [5.56, 8.11, 32.75], [7.14, 6.52, 31.87], [5.57, 8.11, 30.98], [7.11, 8.11, 30.06], [5.6, 6.52, 29.32], [7.17, 4.92, 27.56], [2.51, 6.51, 26.82], [7.12, 6.51, 25.93], [2.48, 8.11, 25.02], [7.1, 6.48, 24.2], [5.57, 6.46, 23.32], [7.09, 7.96, 22.53], [2.58, 3.32, 34.36], [1.08, 1.73, 33.68], [5.63, 4.92, 32.75], [1.04, 3.32, 31.87], [5.63, 4.92, 30.98], [7.17, 4.92, 30.06], [5.67, 3.32, 29.32], [1.08, 1.73, 27.56], [2.59, 3.31, 26.79], [1.05, 3.32, 25.89], [2.54, 4.9, 25.03], [1.06, 3.3, 24.11], [5.73, 3.31, 23.21], [7.14, 4.95, 22.46], [2.65, 0.13, 34.36], [3.96, 11.31, 33.68], [5.7, 1.73, 32.75], [1.11, 0.13, 31.87], [5.7, 1.73, 30.98], [1.08, 1.73, 30.06], [5.73, 0.13, 29.32], [3.96, 11.31, 27.56], [2.66, 0.13, 26.78], [1.13, 0.13, 25.86], [2.64, 1.73, 24.96], [1.17, 0.13, 24.05], [5.78, 0.18, 23.34], [1.14, 1.51, 21.99], [5.6, 6.52, 34.36], [4.09, 4.92, 33.68], [2.48, 8.11, 32.75], [4.06, 6.52, 31.87], [2.48, 8.11, 30.98], [4.03, 8.11, 30.06], [2.52, 6.52, 29.32], [4.09, 4.92, 27.56], [5.59, 6.51, 26.82], [4.05, 6.51, 25.9], [5.53, 8.1, 24.98], [4.03, 6.49, 24.14], [2.45, 6.5, 23.37], [3.82, 7.88, 22.25], [5.66, 3.32, 34.36], [4.16, 1.73, 33.68], [2.55, 4.92, 32.75], [4.12, 3.32, 31.87], [2.55, 4.92, 30.98], [4.09, 4.92, 30.06], [2.59, 3.32, 29.32], [4.16, 1.73, 27.56], [5.67, 3.31, 26.8], [4.14, 3.32, 25.87], [5.62, 4.9, 25.02], [4.14, 3.35, 24.09], [2.58, 3.35, 23.29], [4.03, 4.95, 22.18], [5.73, 0.13, 34.36], [7.04, 11.31, 33.68], [2.62, 1.73, 32.75], [4.19, 0.13, 31.87], [2.62, 1.73, 30.98], [4.16, 1.73, 30.06], [2.65, 0.13, 29.32], [7.04, 11.31, 27.56], [5.75, 0.13, 26.78], [4.21, 0.13, 25.88], [5.73, 1.74, 24.99], [4.24, 0.18, 24.12], [2.74, 0.18, 23.23], [4.27, 1.84, 22.38], [2.45, 9.71, 34.36], [7.1, 8.11, 33.68], [5.5, 11.31, 32.75], [7.07, 9.71, 31.87], [5.5, 11.31, 30.98], [7.04, 11.31, 30.06], [5.53, 9.71, 29.32], [7.11, 8.11, 27.56], [2.45, 9.72, 26.77], [7.06, 9.72, 25.87], [8.59, 11.32, 24.97], [7.05, 9.72, 24.12], [5.54, 9.69, 23.19], [7.12, 11.42, 22.42], [5.53, 9.71, 34.36], [4.02, 8.11, 33.68], [8.58, 11.31, 32.75], [3.99, 9.71, 31.87], [8.58, 11.31, 30.98], [3.96, 11.31, 30.06], [2.45, 9.71, 29.32], [4.03, 8.11, 27.56], [5.53, 9.71, 26.77], [3.99, 9.72, 25.83], [5.5, 11.34, 24.97], [3.96, 9.71, 24.01], [2.37, 9.68, 23.22], [3.88, 11.14, 21.98]], "largest_force_eV_per_A": 0.045}, "notes_on_the_results": {"warnings": ["The joined cell has rearranged, moving an atom of Sr in Sr₂Ru₃O₁₀ by 1.6 Å, and another search could end elsewhere.", "The crystals have begun to react or mix, and the values include that. These atoms have lost at least half of their shortest bonds to their own crystal, and are bonded to the other: 2 O of Sr₂Ru₃O₁₀ (from Ru to Ti).", "Alone, the slab of Sr₂Ru₃O₁₀ has rearranged, moving an atom of Sr by 1.3 Å, much as in the joined cell. Its bare levels are that slab's, and the work is measured against it.", "In the joined cell, through much of the slab of Sr₂Ru₃O₁₀, some distances between neighbours have changed by about 0.5 Å beyond any strain, so it may no longer have the structure that is named."]}, "run_times": ["structure search with the learned potential PET-MAD and D3 (202 atoms): 432 s on 16 vCPUs (AMD EPYC).", "r²SCAN+rVV10 relaxation of a slab in our DFT code, 4 runs (90 to 202 atoms): 296 to 3,723 s each on 16 vCPUs (Intel Xeon).", "r²SCAN+rVV10 single point of a slab in our DFT code (202 atoms): 405 s on 60 vCPUs (AMD EPYC).", "r²SCAN+rVV10 single point of a slab in our DFT code, 2 runs (90 to 112 atoms): 197 to 222 s each on 16 vCPUs (Intel Xeon).", "r²SCAN+rVV10 relaxation of a slab in our DFT code (112 atoms): 925 s on 16 vCPUs (Intel Xeon)."]}